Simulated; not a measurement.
{"formula": "BaFeCd2H8", "space_group": "P-3m1", "property": "electric field gradients and quadrupole couplings", "method": {"name": "r²SCAN", "program": "dft", "known_error": "In our tests on 74 crystals, 83 quadrupole couplings of various elements lay typically 10% from the measured ones, and within 25% four times in five, though small ones can be far off."}, "notes": ["The gradients are for atoms at rest. Vzz is the tensor's principal value of largest size. A coupling is the size of eQVzz/h, for the isotope's tabulated quadrupole moment Q (Stone, IAEA, INDC(NDS)-0833, 2021). A site's number counts its element's sites in the structure's order.", "Our tests had no ²H.", "The remaining notes are on the crystal's structure and ground state.", "The gap in r²SCAN is typically 20 to 30% too narrow, by our tests.", "r²SCAN puts the magnetic metals Cr, Fe and Co too low in energy beside many of their compounds, so this crystal's energy above the hull may be too high."], "values": {"sites": {"Ba": {"Vzz_1e21_V_per_m2": -9.24, "asymmetry": 0.0, "Vzz_axis": "along c", "isotope": "137Ba", "quadrupole_coupling_size_MHz": 52.7, "highest_NQR_line_MHz": 26.4}, "Fe": {"Vzz_1e21_V_per_m2": -1.62, "asymmetry": 0.0}, "Cd": {"Vzz_1e21_V_per_m2": -3.29, "asymmetry": 0.0}, "H1": {"Vzz_1e21_V_per_m2": 0.29, "asymmetry": 0.0, "isotope": "2H", "quadrupole_coupling_size_MHz": 0.02, "highest_NQR_line_MHz": 0.015}, "H2": {"Vzz_1e21_V_per_m2": 0.96, "asymmetry": 0.02, "isotope": "2H", "quadrupole_coupling_size_MHz": 0.067, "highest_NQR_line_MHz": 0.05}}}, "structure": {"cell": {"a": 4.698, "c": 6.891}, "sites": [["Ba", "1a", 0, 0, 0], ["Fe", "1b", 0, 0, 0.5], ["Cd", "2d", "1/3", "2/3", 0.3716], ["H", "2d", "1/3", "2/3", 0.094], ["H", "6i", 0.1504, 0.8496, 0.6421]], "relaxed_in": "r²SCAN", "starting_structure": "a calculated one from the Alexandria database"}, "ground_state": {"method": "r²SCAN", "program": "dft", "energy_above_hull_meV_per_atom": 38, "magnetic_order": "none"}, "run_times": {"this_property": ["r²SCAN single point with electric field gradients (12 atoms, 384 k-points): 10 s on 4 vCPUs (Intel Xeon)."]}}